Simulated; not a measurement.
{"material": "amorphous Hf₄₉Al₄₀Zn₁₁ oxide", "nominal_atomic_percent": {"Al": 14.87, "Hf": 18.22, "O": 62.83, "Zn": 4.09}, "how_its_cells_were_made": "The learned potential PET-MAD-S 1.6 cooled 6 melts of about 99 atoms (starting temperature 4100 to 4400 K) at 90 to 96 K/ps, with its pressure corrected to DFT's, to 45% of their starting temperature, and then to 300 K in a few ps. VASP, in r²SCAN+rVV10 without spin, then relaxed each glass's atoms and volume at 0 K. Springs kept the hot anions from pairing. So fast a quench leaves more disorder than a real glass has, and the composition may really crystallise or unmix.", "cell": "Number 3 of 6. One cell's values scatter about the glass's.", "atoms_in_the_cell": {"Al": 14, "Hf": 18, "O": 61, "Zn": 4}, "structure": {"method": "A learned potential's quench, last relaxed in r²SCAN+rVV10 by our DFT code.", "cubic_cell_side_angstrom": 10.412, "positions_angstrom": {"Al": [[4.63, 9.54, 7.54], [10.34, 2.82, 6.62], [7.08, 6.5, 1.53], [9.64, 5.31, 6.08], [5.46, 4.23, 2.59], [9.51, 5.72, 2.53], [3.94, 4.05, 9.33], [1.31, 5.31, 4.23], [3.99, 6.53, 3.92], [3.99, 6.01, 0.78], [1.4, 5.18, 7.79], [8.06, 4.44, 4.2], [0.29, 9.73, 3.72], [8.73, 8.24, 0.22]], "Hf": [[3.32, 9.12, 1.58], [7.73, 7.92, 7.16], [2.17, 8.2, 6.04], [1.07, 4.31, 0.66], [3.1, 3.39, 6.02], [5.56, 7.41, 9.21], [5.8, 5.25, 6.0], [7.45, 3.32, 10.37], [1.11, 0.76, 0.91], [4.63, 1.47, 0.7], [8.92, 0.53, 8.73], [2.17, 0.86, 8.38], [9.16, 5.69, 9.2], [7.78, 0.11, 2.01], [8.51, 0.27, 5.47], [10.1, 2.43, 3.35], [1.77, 7.95, 9.3], [5.89, 1.71, 4.29]], "O": [[4.25, 5.49, 2.5], [6.26, 9.13, 8.04], [8.96, 4.0, 2.71], [6.59, 4.68, 1.33], [4.75, 2.65, 2.44], [4.02, 9.06, 5.94], [7.78, 6.12, 3.17], [3.04, 0.78, 1.97], [1.68, 3.48, 4.1], [9.27, 1.51, 6.91], [0.85, 5.44, 2.25], [3.96, 1.92, 4.91], [4.17, 0.79, 7.9], [2.14, 9.79, 10.19], [6.65, 1.07, 6.01], [5.07, 3.54, 6.89], [10.06, 4.28, 7.68], [1.92, 6.87, 7.51], [1.21, 4.87, 6.02], [8.44, 10.0, 0.05], [2.32, 6.76, 4.48], [7.76, 7.45, 9.32], [3.91, 8.37, 8.67], [9.5, 3.88, 0.0], [1.72, 9.45, 7.67], [4.01, 8.21, 3.16], [7.32, 8.8, 5.4], [10.0, 5.92, 4.34], [4.87, 9.95, 0.59], [6.04, 10.38, 3.34], [8.89, 6.36, 0.9], [2.76, 4.08, 8.02], [0.09, 0.9, 4.56], [2.81, 7.35, 0.61], [10.29, 8.07, 9.84], [1.55, 2.11, 6.86], [1.11, 2.63, 1.78], [1.21, 9.54, 2.25], [7.45, 4.78, 9.04], [5.25, 2.94, 9.75], [8.94, 9.54, 3.61], [7.5, 1.87, 8.9], [6.08, 6.62, 7.39], [0.93, 5.65, 9.49], [7.65, 8.34, 1.73], [5.55, 6.81, 4.7], [8.87, 9.55, 7.31], [6.78, 1.67, 1.15], [9.67, 1.02, 1.86], [3.06, 4.43, 0.47], [5.55, 7.06, 0.82], [3.93, 4.95, 5.08], [0.29, 1.11, 9.41], [9.36, 6.64, 7.29], [0.62, 8.78, 5.11], [7.82, 5.27, 5.76], [6.36, 3.86, 4.12], [4.5, 5.71, 9.43], [2.77, 1.89, 10.06], [9.49, 3.51, 5.17], [8.03, 1.6, 3.81]], "Zn": [[5.37, 8.87, 4.5], [2.91, 2.31, 3.19], [7.95, 7.88, 3.83], [5.87, 1.97, 7.75]]}}, "density": {"method": "The volume that VASP's r²SCAN+rVV10 gave after the learned potential's quench.", "known_error": "It was 4% from the measured density (root mean square) in 45 oxide glasses and dense films.", "g_per_cm3": 7.1}, "thermal_conductivity": {"method": "Calculated by the harmonic theory of Allen and Feldman, in r²SCAN+rVV10 without spin, by our plane-wave PAW DFT code. That relaxed the cell's atoms again at its volume, to 0.003 eV/Å, and found its force constants by perturbation theory, at 500 eV and Γ. They were interpolated to 4×4×4 wavevectors, with the long-ranged forces of the Born charges. A mode's diffusivity sums its couplings to the others by the heat flux, and we gave that sum's delta function a Gaussian's standard deviation of 1.3 meV, which is four spacings of the lower half of the modes. The modes have Bose–Einstein statistics, and the structure is frozen at every temperature. Anharmonicity, the long free paths of sound waves, any electrons' heat and a film's interfaces are left out.", "known_error": "It usually reads low, and it failed its check on films. For about 55 bulk oxide glasses at room temperature, it gave a median 0.8 of the measured value, and 0.65 to 1.1 for eight in ten. About a quarter of those were measured as diffusivities, which we multiplied by our own heat capacities. For 19 oxide and nitride films the median was 0.8 too, but that range was 0.5 to 1.6, and it predicted the changes between one laboratory's films no better than assuming none. In–Zn and In–Ga–Zn oxides read 0.45 to 0.75, and no oxide of Hf or Zr could be checked. Other temperatures are nearly unchecked, and the cold values can be much lower still, as Si₃N₄'s was at 100 K.", "at_300_k_w_per_m_k": 0.855, "along_x_y_and_z_at_300_k_w_per_m_k": [0.835, 0.841, 0.889], "by_temperature_w_per_m_k": {"100 K": 0.377, "150 K": 0.545, "200 K": 0.679, "250 K": 0.78, "300 K": 0.855, "400 K": 0.951, "500 K": 1.01, "600 K": 1.04}}, "dielectric_response": {"method": "Perturbation theory in r²SCAN+rVV10 by our DFT code, on a shifted 2×2×2 mesh, with the ions' part from the harmonic modes at Γ. One soft mode can dominate that part in a cell.", "known_error": "These weren't themselves checked against measurements. In 356 oxide cells both constants were a median 2% above those of a method in VASP, whose static constant erred by about 25% against measured oxides. That one was 1.6 to 1.8 times too high for five of nine films with much La or Zr, and only 0.4 to 0.6 of the four highest measured constants, those of Nb₂O₅, SrTa₂O₆, LaLuO₃ and a bismuth borate.", "electronic_dielectric_constant": 3.77, "static_dielectric_constant": 15.9, "mean_born_charges_e": {"Al": 2.97, "Hf": 4.74, "O": -2.23, "Zn": 2.27}}, "run_times": ["r²SCAN+rVV10 relaxation, perturbation theory with a field and Allen–Feldman sums in our DFT code (97 atoms): 548 s on 16 vCPUs (AMD EPYC)."]}